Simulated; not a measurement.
{"formula": "Ag2CdGeTe3Se", "space_group": "Cm", "property": "a calculation that gave no result", "of": {"calculation": "a switching path"}, "method": {"name": "a switching path, for the crystal as relaxed in r²SCAN+rVV10", "program": "The DFT code for the ground state"}, "notes": ["The remaining notes are on the crystal's structure and ground state.", "The ground state's two gaps alone don't show whether spin–orbit coupling has inverted the bands.", "r²SCAN+rVV10 puts Cu's and Ag's filled d levels too high, so such a compound's gap is typically 0.6 to 1.1 eV too narrow, and can close.", "With spin–orbit coupling a gap in r²SCAN+rVV10 is usually too narrow, unless the bands are inverted, so it needn't be nearer the real one than the gap without."], "structure": {"cell": {"a": 8.714, "b": 8.848, "c": 7.561, "beta": 124.39}, "sites": [["Ag", "4b", 0, 0.2339, 0], ["Cd", "2a", 0.5094, 0, 0.4776], ["Ge", "2a", 0.0196, 0, 0.4802], ["Te", "2a", 0.6554, 0, 0.2217], ["Te", "4b", 0.1229, 0.234, 0.7317], ["Se", "2a", 0.1312, 0, 0.2537]], "relaxed_in": "r²SCAN+rVV10", "starting_structure": "a calculated one from the Open Quantum Materials Database"}, "ground_state": {"method": "r²SCAN+rVV10", "program": "dft", "energy_above_hull_meV_per_atom": 27, "magnetic_order": "none"}, "notes_on_the_results": {"notes": ["The polarisation would be the change from a reference, a non-polar structure halfway to the reversed crystal, and each one that DFT was given couldn't be relaxed, or changed too far as it relaxed. The search found only far references, which take a large shear, or a shift of over 1.2 Å for some atom or 0.56 Å as a root mean square. A real crystal may well not switch by so long a route. Of three far references that were found, DFT was given only the nearest two."]}, "run_times": {"this_calculation": ["The learned potential PET-OMat, screening of polarisation-switching paths (8 atoms, 3 paths): 14 s on 4 vCPUs (AMD EPYC).", "r²SCAN+rVV10 relaxation, 5 runs (8 atoms): from 20 s (210 k-points, 8 steps) to 65 s (96 k-points, 29 steps) on 16 vCPUs (AMD EPYC), summing to 2.8 min.", "r²SCAN+rVV10 single point (8 atoms, 432 k-points): 25 s on 4 vCPUs (AMD EPYC).", "r²SCAN+rVV10 single point (8 atoms, 448 k-points): 22 s on 16 vCPUs (AMD EPYC).", "Together these used 52 vCPU-minutes."]}}